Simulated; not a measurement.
{"formula": "NiZrBr6", "space_group": "P-31m", "property": "relaxed structure and formation energy", "method": {"name": "r²SCAN+U+rVV10 (U = 2.4 eV on Ni)", "program": "dft", "known_error": "On oxides and halides with a U in our tests, it missed measured formation enthalpies by 0.03 eV per atom and volumes by 2% on average. Its competing phases and elements may have used any of our builds. Put on one zero, their energies agreed within 0.13 meV per atom in nine of ten, but about one magnetic run in fifty ended in another state."}, "notes": ["The hull is built from a list of measured and predicted phases of these elements, in the same method. Most of those were relaxed by a learned potential and then loosely by DFT, which in a few left the potential's cell as it was.", "The energies of the metals with a U, and of O₂, F₂ and Cl₂, each have a shift that is fitted to measured formation enthalpies.", "Our list of phases has no other structure of this formula, so none was compared.", "Its gap is called direct or indirect in the zone of the magnetic cell, which is twice as large as the crystal's primitive cell and folds its bands.", "In our tests on five chlorides and bromides, the gap in r²SCAN with a U was up to 1.5 eV too narrow.", "r²SCAN+U+rVV10 can choose the wrong magnetic order, or give one to a crystal that really has none."], "structure": {"cell": {"a": 6.578, "c": 6.271}, "sites": [["Ni", "1a", 0, 0, 0], ["Zr", "1b", 0, 0, 0.5], ["Br", "6k", 0.3148, 0, 0.2425]], "relaxed_in": "r²SCAN+U+rVV10 (U = 2.4 eV on Ni)", "before_relaxation": {"source": "a calculated one from the Open Quantum Materials Database", "space_group": "P-31m", "cell": {"a": 6.861, "c": 6.251}, "sites": [["Ni", "1a", 0, 0, 0], ["Zr", "1b", 0, 0, 0.5], ["Br", "6k", 0.3038, 0, 0.2397]]}}, "values": {"formation_energy_eV_per_atom": -1.204, "energy_above_hull_meV_per_atom": 35, "band_gap_eV": 2.48, "gap_is_direct": true, "least_direct_gap_eV": 2.48, "density_g_per_cm3": 4.45, "volume_Å3_per_atom": 29.38, "magnetic_order": "antiferromagnetic", "kind_of_order_is_decided_in_this_method": true, "net_moment_μB_per_formula_unit": 0.0, "dimensions_of_bonding": 1, "is_polar": false, "nearest_neighbours_Å": {"Ni–Br": 2.57, "Zr–Br": 2.63}, "neighbours": {"Ni": "6 Br at 2.57 Å and 2 Zr at 3.14 Å [NiBr₆ octahedron]", "Zr": "6 Br at 2.63 Å and 2 Ni at 3.14 Å [ZrBr₆ octahedron, angles 86 to 94°]", "Br": "1 Ni at 2.57 Å and 1 Zr at 2.63 Å (Ni–Br–Zr 74°)"}, "lowest_mixture_of_other_formulas": [{"formula": "ZrBr4", "space_group": "P2/c", "share_of_atoms": 0.625, "formation_energy_eV_per_atom": -1.582, "structure_is_by_analogy": true}, {"formula": "NiBr2", "space_group": "R-3m", "share_of_atoms": 0.375, "formation_energy_eV_per_atom": -0.666, "structure_is_from": "the Materials Project"}], "energy_above_that_mixture_meV_per_atom": 35}, "notes_on_the_results": {"notes": ["DFT reaches this structure both by itself and after a learned potential has taken the relaxation's first steps. No distortion of lower symmetry was looked for, except any that an order of spins or orbitals brings, so the crystal may be unstable against one.", "Through its 6 Br, Ni shares faces with 2 Zr. Through its 6 Br, Zr shares faces with 2 Ni.", "The strongest bonds, judged by their lengths, form chains, and the shortest contact between those is Br–Br at 3.90 Å.", "The formation energy is relative to Ni's fitted energy, ω-Zr (not its usual form) and solid Br₂.", "Occupations of the d shells' natural orbitals, out of 1 for each spin, with U = 2.4 eV on Ni: Ni, majority 1.00 × 4, 0.99 and minority 1.00 × 2, 0.98, 0.21 × 2."]}, "run_times": {"relaxation_and_ground_state": ["The learned potential PET-OMat, first guess at the structure, which DFT may not use (8 atoms): 7 s on 4 vCPUs (AMD EPYC).", "r²SCAN+U+rVV10 single point, 5 runs: from 6 s (8 atoms, 4×4×4 k-mesh, light settings) to 16 s (16 atoms, 32 k-points, spin-polarised, light settings) on 4 vCPUs (Intel Xeon), summing to 57 s.", "r²SCAN+U+rVV10 single point, 2 runs (16 atoms, 32 k-points, spin-polarised, light settings): 5 to 15 s each on 16 vCPUs.", "r²SCAN+U+rVV10 relaxation, 2 runs (8 atoms, 36 k-points, spin-polarised): 18 s (5 steps) and 26 s (8 steps) on 4 vCPUs (Intel Xeon).", "r²SCAN+U+rVV10 relaxation, 3 runs (spin-polarised, 2 steps): from 4 s (8 atoms, 4×4×4 k-mesh) to 18 s (16 atoms, 96 k-points) on 16 vCPUs, summing to 33 s.", "r²SCAN+U+rVV10 single point with band energies, 3 runs (16 atoms, 96 k-points, spin-polarised): from 19 s (bands at 7 k-points) to 24 s (bands at 31 k-points) on 16 vCPUs (Intel Xeon), summing to 63 s.", "Together these used 38 vCPU-minutes."]}}